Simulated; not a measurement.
{"formula": "CoPdO2", "space_group": "R-3m", "property": "vacancy", "of": {"defect": "Co vacancy", "charge": 0}, "method": {"name": "r²SCAN+U (U = 2.3 eV on Co) supercell, relaxed in a fixed cell", "program": "dft"}, "caution": "The crystal's structure or ground state is in some doubt; see the notes after the results.", "values": {"formation_energy_with_its_atom_put_in_its_element_eV": null, "element_as": null, "change_of_net_moment_muB": null}, "structure": {"cell": {"a": 2.829, "c": 17.763}, "sites": [["Co", "3a", 0, 0, 0], ["Pd", "3b", 0, 0, 0.5], ["O", "6c", 0, 0, 0.3877]], "relaxed_in": "r²SCAN+U (U = 2.3 eV on Co)", "starting_structure": "a calculated one from the Materials Project"}, "ground_state": {"method": "r²SCAN+U", "program": "dft", "energy_above_hull_meV_per_atom": 0, "magnetic_order": "none"}, "notes_on_the_results": {"notes": ["Its energy isn't settled. The electrons or holes that it frees crowd the bands of so small a supercell, which can make its energy far too high. In a supercell of 72 atoms that repeats every 9.3 Å, the calculation gave 4.40 eV for the vacancy, against Co's fitted energy. The cell's net moment changed by 1.00 μB. A lone vacancy's energy in this crystal may be very different, so nothing here counts as a value. A learned potential (PET-OMat) gave DFT its first guess.", "The remaining notes are on the crystal's structure and ground state.", "The crystal comes out as a metal with its U, which suits insulators: a U favours moments, and an order of charges or orbitals that would open a gap can be missed."]}, "run_times": {"this_property": ["The learned potential PET-OMat, relaxations of a supercell with a vacancy (71 atoms, 1 defect position): 60 s on 16 vCPUs (AMD EPYC).", "r²SCAN+U relaxation in a fixed cell, 3 runs (3×3×3 k-mesh): from 3.6 min (71 atoms, 4 steps) to 15 min (71 atoms, spin-polarised, 3 steps) on 16 vCPUs, summing to 26 min.", "r²SCAN+U single point, 4 runs: from 28 s (4 atoms, 4,410 k-points) to 18 min (71 atoms, 3×3×3 k-mesh, spin-polarised) on 16 vCPUs, summing to 35 min.", "r²SCAN+U single point (4 atoms, 486 k-points): 25 s on 4 vCPUs (Intel Xeon).", "r²SCAN+U single point (71 atoms, 245 k-points, spin-polarised): 40 min on 32 vCPUs (Intel Xeon).", "Together these used 38 vCPU-hours.", "Its runs, timed or not, include those on the perfect crystal, but not any shared ones behind its element's energy."]}}